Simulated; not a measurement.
{"formula": "Bi2O3", "space_group": "P-42_1c", "property": "effective masses", "method": {"name": "r²SCAN without spin–orbit coupling or phonons, as the bare bands' conductivity masses, averaged over each edge's carriers at 300 K", "program": "The DFT code and BoltzTraP2 26.3.1"}, "notes": ["A carrier's mass is the harmonic mean over directions.", "The distance to the next band is the least at one k-point, among the states within 0.1 eV of the edge.", "Spin–orbit coupling on its heavy atoms can change the masses markedly.", "The remaining notes are on the crystal's structure and ground state.", "A real form can lie above another if it is made at high pressure or temperature. DFT can also misrank two forms, as r²SCAN puts rutile above anatase, and hcp Co above bcc.", "With spin–orbit coupling a gap in r²SCAN is usually too narrow, so it needn't be nearer the real one than the gap without."], "caution": "Some of these results are doubtful; see the notes after them.", "values": {"electron_mass_mₑ": 0.36, "electron_masses_by_direction_mₑ": {"in the ab plane": 0.34, "along c": 0.42}, "electron_density_of_states_mass_mₑ": 0.36, "effective_density_of_conduction_states_at_300_K_per_cm3": 5.3e+18, "conduction_bottom_at": "Γ", "distance_to_the_next_conduction_band_eV": 0.45, "hole_mass_mₑ": 4.3, "hole_masses_by_direction_mₑ": {"in the ab plane": 4.9, "along c": 3.5}, "hole_density_of_states_mass_mₑ": 8.3, "effective_density_of_valence_states_at_300_K_per_cm3": 5.9e+20, "valence_top_at": "Γ", "distance_to_the_next_valence_band_eV": 0.0}, "structure": {"cell": {"a": 7.853, "c": 5.633}, "sites": [["Bi", "8e", 0.0272, 0.2586, 0.2427], ["O", "4d", 0, 0.5, 0.4013], ["O", "8e", 0.1789, 0.2114, 0.5474]], "relaxed_in": "r²SCAN", "starting_structure": "a measured one from the Crystallography Open Database"}, "ground_state": {"method": "r²SCAN", "program": "dft", "energy_above_hull_meV_per_atom": 8, "magnetic_order": "none"}, "notes_on_the_results": {"notes": ["Two bands meet at the valence top.", "The remaining notes are on the crystal's structure and ground state.", "The crystal lies 8 meV per atom above another structure of this formula, a measured one (COD 1526458) in space group P2_1/c.", "Without spin–orbit coupling, a wide gap in r²SCAN of an oxide of Bi is typically within about 10% of the measured edge of absorption."], "on_the_method": {"known_error": "We have no test on bands as narrow as its holes', whose masses depend strongly on the functional, and whose real carriers often hop as small polarons."}}, "run_times": {"this_property": ["r²SCAN single point with band energies (20 atoms, 24 k-points, bands at 26 k-points): 48 s on 4 vCPUs (AMD EPYC).", "r²SCAN single point with band energies, 5 runs (20 atoms, 24 k-points): from 20 s (bands at 47 k-points) to 2.1 min (bands at 320 k-points) on 16 vCPUs, summing to 6.6 min.", "BoltzTraP2, band interpolation and Boltzmann transport (20 atoms, 8 bands, 425 irreducible k-points): 9 s on 4 vCPUs (AMD EPYC).", "Together these used 1.8 vCPU-hours."]}}